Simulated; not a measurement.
{"material": "amorphous B₀.₉P₀.₁O₁.₆ on 4H-SiC", "family": "amorphous insulators on GaN and silicon carbide", "design": {"channel": "4H-SiC", "host": "B", "guest": "P", "share": 0.1, "nitrogen": 0}, "what": "one periodic stack of amorphous B₀.₉P₀.₁O₁.₆ and 4H-SiC(0001), with two interfaces", "formula": "B41C120H24O86P5Si120", "method": "Quenched from the melt with the learned potential PET-MAD, and partly relaxed in r²SCAN with the channel's inner planes held. The barriers use this stack's line-up, HSE06 edges for the channel, and dielectric-dependent PBE0 edges for the vibrating glass. The channel is two mirrored halves, whose backs are capped with hydrogen and face each other across a gap.", "check_against_measurements": {"summary": "Barriers for holes were compared with 18 photoemission values from three groups, mostly of simple oxides on GaN. A change of insulator within one group's values was 0.63 eV off, against 1.03 eV for predicting no change, but among the metal oxides alone it was hardly better than predicting no change. Barriers for electrons failed the same check (1.6 eV off, no better than no change), and oxynitrides, the interface's own dipole and the other properties are unchecked.", "properties": {"barrier for holes": {"bar": "missed, with an error in a change of 0.63 eV, where 0.5 was allowed and predicting no change gives 1.03", "least_change_taken_as_resolved": "0.65 eV"}}, "failed": {"barrier for electrons": "an error in a change of 1.63 eV, against a bar of 0.50 and 1.60 for predicting no change"}}, "known_limit": "Against 12 measured cases on GaN and SiC, ten of this method's conduction edges were within about 0.8 eV, as often high as low. MgO's was about 3 eV too low, and that of an oxide of Al and Ti 1.5 eV too high. So a change in the barrier for electrons between insulators was no better than predicting none.", "caveats": ["By our own rule, a cell is partly crystallised if its cations' strongest Bragg peak is over half a perfect crystal's. Glassy ones have 0.15 to 0.4 of it, and some lie between.", "The hybrid's gaps of these glasses can miss those of real films by about 2 eV either way. Silica's is 9.9 eV against a measured 8.9 (Afanas'ev and Stesmans, 2000), and MgO's barriers on GaN are 2.3 eV for holes and 0.1 for electrons, against a measured 1.2 and 2.8 (Supardan and colleagues, 2019)."], "quench_ps": 13.8, "partly_crystallised": false, "strongest_bragg_peak_of_the_cations": 0.19, "barriers_ev": {"electrons": 3.566, "holes": 3.805}, "r2scan_gap_at_one_k_point_ev": 2.438, "largest_force_left_ev_angstrom": 0.223, "structure_from_learned_potential": {"lattice_angstrom": [[9.228, 5.328, 0.0], [-9.228, 5.328, 0.0], [0.0, 0.0, 46.926]], "sites_fractional": [["Si", 0.9996, 0.5041, 0.5831], ["Si", 0.1698, 0.8413, 0.5834], ["Si", 0.9951, 0.0021, 0.5835], ["Si", 0.1673, 0.3341, 0.5846], ["Si", 0.3228, 0.6649, 0.5843], ["Si", 0.3373, 0.1686, 0.5839], ["Si", 0.4962, 0.4999, 0.5833], ["Si", 0.6663, 0.8363, 0.5831], ["Si", 0.4981, 0.0071, 0.5851], ["Si", 0.6596, 0.3296, 0.5851], ["Si", 0.8344, 0.6661, 0.5858], ["Si", 0.8305, 0.1666, 0.5819], ["C", 0.1635, 0.6711, 0.5695], ["C", 0.3338, 0.0026, 0.5692], ["C", 0.1657, 0.1664, 0.5718], ["C", 0.3299, 0.5017, 0.5705], ["C", 0.4957, 0.8338, 0.573], ["C", 0.4993, 0.3365, 0.5696], ["C", 0.6677, 0.6686, 0.5718], ["C", 0.8312, 0.0006, 0.5688], ["C", 0.666, 0.1679, 0.57], ["C", 0.8294, 0.4985, 0.5719], ["C", 0.9978, 0.8353, 0.5717], ["C", 0.0, 0.3348, 0.571], ["Si", 0.1665, 0.6678, 0.53], ["Si", 0.3338, 0.0005, 0.53], ["Si", 0.1667, 0.1666, 0.5307], ["Si", 0.3324, 0.5, 0.5304], ["Si", 0.4988, 0.8336, 0.5311], ["Si", 0.5, 0.3337, 0.5302], ["Si", 0.6673, 0.6669, 0.5307], ["Si", 0.8329, 0.9999, 0.5294], ["Si", 0.6661, 0.1669, 0.5302], ["Si", 0.832, 0.4994, 0.5309], ["Si", 0.9994, 0.8335, 0.5307], ["Si", 0.0002, 0.3337, 0.5304], ["C", 0.1667, 0.5, 0.517], ["C", 0.3333, 0.8333, 0.517], ["C", 0.1667, 1.0, 0.517], ["C", 0.3333, 0.3333, 0.517], ["C", 0.5, 0.6667, 0.517], ["C", 0.5, 0.1667, 0.517], ["C", 0.6667, 0.5, 0.517], ["C", 0.8333, 0.8333, 0.517], ["C", 0.6667, 1.0, 0.517], ["C", 0.8333, 0.3333, 0.517], ["C", 0.0, 0.6667, 0.517], ["C", 0.0, 0.1667, 0.517], ["Si", 0.1667, 0.5, 0.4767], ["Si", 0.3333, 0.8333, 0.4767], ["Si", 0.1667, 1.0, 0.4767], ["Si", 0.3333, 0.3333, 0.4767], ["Si", 0.5, 0.6667, 0.4767], ["Si", 0.5, 0.1667, 0.4767], ["Si", 0.6667, 0.5, 0.4767], ["Si", 0.8333, 0.8333, 0.4767], ["Si", 0.6667, 1.0, 0.4767], ["Si", 0.8333, 0.3333, 0.4767], ["Si", 0.0, 0.6667, 0.4767], ["Si", 0.0, 0.1667, 0.4767], ["C", 0.1667, 0.6667, 0.4632], ["C", 0.3333, 0.0, 0.4632], ["C", 0.1667, 0.1667, 0.4632], ["C", 0.3333, 0.5, 0.4632], ["C", 0.5, 0.8333, 0.4632], ["C", 0.5, 0.3333, 0.4632], ["C", 0.6667, 0.6667, 0.4632], ["C", 0.8333, 0.0, 0.4632], ["C", 0.6667, 0.1667, 0.4632], ["C", 0.8333, 0.5, 0.4632], ["C", 0.0, 0.8333, 0.4632], ["C", 0.0, 0.3333, 0.4632], ["Si", 0.1667, 0.6667, 0.423], ["Si", 0.3333, 0.0, 0.423], ["Si", 0.1667, 0.1667, 0.423], ["Si", 0.3333, 0.5, 0.423], ["Si", 0.5, 0.8333, 0.423], ["Si", 0.5, 0.3333, 0.423], ["Si", 0.6667, 0.6667, 0.423], ["Si", 0.8333, 0.0, 0.423], ["Si", 0.6667, 0.1667, 0.423], ["Si", 0.8333, 0.5, 0.423], ["Si", 0.0, 0.8333, 0.423], ["Si", 0.0, 0.3333, 0.423], ["C", 1.0, 0.5, 0.4097], ["C", 0.1667, 0.8333, 0.4097], ["C", 0.0, 0.0, 0.4097], ["C", 0.1667, 0.3333, 0.4097], ["C", 0.3333, 0.6667, 0.4097], ["C", 0.3333, 0.1667, 0.4097], ["C", 0.5, 0.5, 0.4097], ["C", 0.6667, 0.8333, 0.4097], ["C", 0.5, 1.0, 0.4097], ["C", 0.6667, 0.3333, 0.4097], ["C", 0.8333, 0.6667, 0.4097], ["C", 0.8333, 0.1667, 0.4097], ["Si", 1.0, 0.5, 0.3694], ["Si", 0.1667, 0.8333, 0.3694], ["Si", 0.0, 0.0, 0.3694], ["Si", 0.1667, 0.3333, 0.3694], ["Si", 0.3333, 0.6667, 0.3694], ["Si", 0.3333, 0.1667, 0.3694], ["Si", 0.5, 0.5, 0.3694], ["Si", 0.6667, 0.8333, 0.3694], ["Si", 0.5, 1.0, 0.3694], ["Si", 0.6667, 0.3333, 0.3694], ["Si", 0.8333, 0.6667, 0.3694], ["Si", 0.8333, 0.1667, 0.3694], ["C", 0.1667, 0.6667, 0.3559], ["C", 0.3333, 0.0, 0.3559], ["C", 0.1667, 0.1667, 0.3559], ["C", 0.3333, 0.5, 0.3559], ["C", 0.5, 0.8333, 0.3559], ["C", 0.5, 0.3333, 0.3559], ["C", 0.6667, 0.6667, 0.3559], ["C", 0.8333, 0.0, 0.3559], ["C", 0.6667, 0.1667, 0.3559], ["C", 0.8333, 0.5, 0.3559], ["C", 0.0, 0.8333, 0.3559], ["C", 0.0, 0.3333, 0.3559], ["H", 0.1667, 0.6667, 0.3331], ["H", 0.3333, 0.0, 0.3331], ["H", 0.1667, 0.1667, 0.3331], ["H", 0.3333, 0.5, 0.3331], ["H", 0.5, 0.8333, 0.3331], ["H", 0.5, 0.3333, 0.3331], ["H", 0.6667, 0.6667, 0.3331], ["H", 0.8333, 0.0, 0.3331], ["H", 0.6667, 0.1667, 0.3331], ["H", 0.8333, 0.5, 0.3331], ["H", 0.0, 0.8333, 0.3331], ["H", 0.0, 0.3333, 0.3331], ["Si", 0.0021, 0.499, 0.0005], ["Si", 0.1653, 0.8356, 0.002], ["Si", 0.9991, 0.9998, 0.002], ["Si", 0.1631, 0.3367, 0.0004], ["Si", 0.3342, 0.6682, 0.0024], ["Si", 0.3352, 0.172, 0.9993], ["Si", 0.5019, 0.4955, 0.9994], ["Si", 0.6581, 0.8269, 1.0], ["Si", 0.4992, 0.0018, 0.0009], ["Si", 0.6676, 0.3316, 0.9968], ["Si", 0.8357, 0.668, 0.001], ["Si", 0.8273, 0.1659, 0.999], ["C", 0.1671, 0.6688, 0.0136], ["C", 0.3319, 0.0022, 0.0131], ["C", 0.1654, 0.1692, 0.0128], ["C", 0.334, 0.4999, 0.0132], ["C", 0.4994, 0.8344, 0.0145], ["C", 0.5014, 0.3322, 0.0134], ["C", 0.6673, 0.6661, 0.0129], ["C", 0.8286, 0.9972, 0.0118], ["C", 0.6649, 0.1654, 0.0136], ["C", 0.8357, 0.502, 0.0124], ["C", 0.9995, 0.8343, 0.0152], ["C", 0.9953, 0.3305, 0.0141], ["Si", 0.1664, 0.6669, 0.0541], ["Si", 0.3335, 0.0011, 0.0537], ["Si", 0.1669, 0.1676, 0.0536], ["Si", 0.3336, 0.4995, 0.0537], ["Si", 0.5005, 0.8339, 0.0543], ["Si", 0.5006, 0.333, 0.0532], ["Si", 0.6668, 0.6663, 0.0536], ["Si", 0.8319, 0.9995, 0.0533], ["Si", 0.6666, 0.167, 0.0534], ["Si", 0.8332, 0.4998, 0.0531], ["Si", 0.9998, 0.8332, 0.0547], ["Si", 0.9984, 0.3324, 0.0539], ["C", 0.1667, 0.5, 0.067], ["C", 0.3333, 0.8333, 0.067], ["C", 0.1667, 1.0, 0.067], ["C", 0.3333, 0.3333, 0.067], ["C", 0.5, 0.6667, 0.067], ["C", 0.5, 0.1667, 0.067], ["C", 0.6667, 0.5, 0.067], ["C", 0.8333, 0.8333, 0.067], ["C", 0.6667, 1.0, 0.067], ["C", 0.8333, 0.3333, 0.067], ["C", 0.0, 0.6667, 0.067], ["C", 0.0, 0.1667, 0.067], ["Si", 0.1667, 0.5, 0.1073], ["Si", 0.3333, 0.8333, 0.1073], ["Si", 0.1667, 1.0, 0.1073], ["Si", 0.3333, 0.3333, 0.1073], ["Si", 0.5, 0.6667, 0.1073], ["Si", 0.5, 0.1667, 0.1073], ["Si", 0.6667, 0.5, 0.1073], ["Si", 0.8333, 0.8333, 0.1073], ["Si", 0.6667, 1.0, 0.1073], ["Si", 0.8333, 0.3333, 0.1073], ["Si", 0.0, 0.6667, 0.1073], ["Si", 0.0, 0.1667, 0.1073], ["C", 0.1667, 0.6667, 0.1208], ["C", 0.3333, 0.0, 0.1208], ["C", 0.1667, 0.1667, 0.1208], ["C", 0.3333, 0.5, 0.1208], ["C", 0.5, 0.8333, 0.1208], ["C", 0.5, 0.3333, 0.1208], ["C", 0.6667, 0.6667, 0.1208], ["C", 0.8333, 0.0, 0.1208], ["C", 0.6667, 0.1667, 0.1208], ["C", 0.8333, 0.5, 0.1208], ["C", 0.0, 0.8333, 0.1208], ["C", 0.0, 0.3333, 0.1208], ["Si", 0.1667, 0.6667, 0.161], ["Si", 0.3333, 0.0, 0.161], ["Si", 0.1667, 0.1667, 0.161], ["Si", 0.3333, 0.5, 0.161], ["Si", 0.5, 0.8333, 0.161], ["Si", 0.5, 0.3333, 0.161], ["Si", 0.6667, 0.6667, 0.161], ["Si", 0.8333, 0.0, 0.161], ["Si", 0.6667, 0.1667, 0.161], ["Si", 0.8333, 0.5, 0.161], ["Si", 0.0, 0.8333, 0.161], ["Si", 0.0, 0.3333, 0.161], ["C", 1.0, 0.5, 0.1743], ["C", 0.1667, 0.8333, 0.1743], ["C", 0.0, 0.0, 0.1743], ["C", 0.1667, 0.3333, 0.1743], ["C", 0.3333, 0.6667, 0.1743], ["C", 0.3333, 0.1667, 0.1743], ["C", 0.5, 0.5, 0.1743], ["C", 0.6667, 0.8333, 0.1743], ["C", 0.5, 1.0, 0.1743], ["C", 0.6667, 0.3333, 0.1743], ["C", 0.8333, 0.6667, 0.1743], ["C", 0.8333, 0.1667, 0.1743], ["Si", 1.0, 0.5, 0.2146], ["Si", 0.1667, 0.8333, 0.2146], ["Si", 0.0, 0.0, 0.2146], ["Si", 0.1667, 0.3333, 0.2146], ["Si", 0.3333, 0.6667, 0.2146], ["Si", 0.3333, 0.1667, 0.2146], ["Si", 0.5, 0.5, 0.2146], ["Si", 0.6667, 0.8333, 0.2146], ["Si", 0.5, 1.0, 0.2146], ["Si", 0.6667, 0.3333, 0.2146], ["Si", 0.8333, 0.6667, 0.2146], ["Si", 0.8333, 0.1667, 0.2146], ["C", 0.1667, 0.6667, 0.2281], ["C", 0.3333, 0.0, 0.2281], ["C", 0.1667, 0.1667, 0.2281], ["C", 0.3333, 0.5, 0.2281], ["C", 0.5, 0.8333, 0.2281], ["C", 0.5, 0.3333, 0.2281], ["C", 0.6667, 0.6667, 0.2281], ["C", 0.8333, 0.0, 0.2281], ["C", 0.6667, 0.1667, 0.2281], ["C", 0.8333, 0.5, 0.2281], ["C", 0.0, 0.8333, 0.2281], ["C", 0.0, 0.3333, 0.2281], ["H", 0.1667, 0.6667, 0.2509], ["H", 0.3333, 0.0, 0.2509], ["H", 0.1667, 0.1667, 0.2509], ["H", 0.3333, 0.5, 0.2509], ["H", 0.5, 0.8333, 0.2509], ["H", 0.5, 0.3333, 0.2509], ["H", 0.6667, 0.6667, 0.2509], ["H", 0.8333, 0.0, 0.2509], ["H", 0.6667, 0.1667, 0.2509], ["H", 0.8333, 0.5, 0.2509], ["H", 0.0, 0.8333, 0.2509], ["H", 0.0, 0.3333, 0.2509], ["B", 0.5918, 0.2874, 0.8618], ["B", 0.9833, 0.0221, 0.7887], ["B", 0.6104, 0.1724, 0.9088], ["O", 0.9128, 0.5411, 0.8172], ["O", 0.0062, 0.0211, 0.7597], ["O", 0.6538, 0.902, 0.7031], ["O", 0.7297, 0.4954, 0.7522], ["O", 0.5917, 0.6562, 0.8805], ["O", 0.0523, 0.9998, 0.8819], ["O", 0.7324, 0.1712, 0.9176], ["O", 0.103, 0.2016, 0.8527], ["O", 0.5129, 0.8232, 0.7505], ["O", 0.9954, 0.2419, 0.7432], ["B", 0.4981, 0.38, 0.8266], ["B", 0.7103, 0.5991, 0.7623], ["B", 0.1011, 0.9942, 0.9079], ["B", 0.6654, 0.5986, 0.8945], ["O", 0.2185, 0.0625, 0.8439], ["O", 0.813, 0.0143, 0.6616], ["O", 0.0451, 0.9742, 0.8079], ["B", 0.7922, 0.0372, 0.6911], ["O", 0.5759, 0.0621, 0.7273], ["B", 0.0071, 0.6282, 0.8378], ["O", 0.2021, 0.4566, 0.7522], ["B", 0.4833, 0.9723, 0.9382], ["O", 0.5159, 0.4988, 0.9659], ["O", 0.0269, 0.4667, 0.7829], ["O", 0.6588, 0.2526, 0.8408], ["B", 0.2917, 0.4441, 0.8217], ["O", 0.6635, 0.9718, 0.8114], ["O", 0.1402, 0.838, 0.966], ["O", 0.1199, 0.8798, 0.7611], ["O", 0.2684, 0.5067, 0.8449], ["O", 0.6311, 0.3016, 0.6189], ["B", 0.3446, 0.1112, 0.6695], ["B", 0.0576, 0.3924, 0.9535], ["B", 0.497, 0.17, 0.6291], ["O", 0.9643, 0.005, 0.6192], ["O", 0.4453, 0.6001, 0.9286], ["O", 0.123, 0.6168, 0.8468], ["O", 0.7927, 0.6186, 0.8821], ["B", 0.3138, 0.2129, 0.9377], ["O", 0.0328, 0.4946, 0.9664], ["O", 0.868, 0.7024, 0.9649], ["O", 0.607, 0.2636, 0.8894], ["O", 0.8291, 0.1407, 0.6173], ["B", 0.5557, 0.8352, 0.8171], ["O", 0.3125, 0.8381, 0.7657], ["O", 0.9827, 0.7319, 0.8491], ["O", 0.345, 0.682, 0.9671], ["O", 0.3815, 0.345, 0.9266], ["B", 0.9064, 0.1028, 0.7344], ["B", 0.2292, 0.8878, 0.7774], ["O", 0.2824, 0.6438, 0.6187], ["O", 0.9129, 0.0574, 0.7076], ["O", 0.1823, 0.8639, 0.6175], ["O", 0.0519, 0.7289, 0.6567], ["O", 0.4111, 0.4308, 0.8183], ["O", 0.5131, 0.3537, 0.8547], ["O", 0.0003, 0.9749, 0.9664], ["O", 0.7221, 0.3149, 0.7226], ["O", 0.3383, 0.4309, 0.6583], ["B", 0.9086, 0.4387, 0.7985], ["O", 0.8467, 0.6592, 0.6207], ["O", 0.4868, 0.9897, 0.9666], ["O", 0.1864, 0.056, 0.7257], ["O", 0.5887, 0.5321, 0.6618], ["O", 0.0185, 0.5168, 0.6177], ["O", 0.238, 0.9684, 0.6647], ["B", 0.1241, 0.0897, 0.8592], ["B", 0.6891, 0.1835, 0.7123], ["P", 0.8251, 0.0044, 0.6306], ["O", 0.4786, 0.8474, 0.9272], ["O", 0.0108, 0.8564, 0.9222], ["B", 0.67, 0.5058, 0.6795], ["O", 0.2172, 0.2954, 0.7188], ["P", 0.4749, 0.7272, 0.9463], ["O", 0.776, 0.3164, 0.7959], ["O", 0.976, 0.3239, 0.9302], ["O", 0.1444, 0.4754, 0.6544], ["O", 0.5515, 0.7611, 0.8407], ["O", 0.8196, 0.1546, 0.9643], ["O", 0.5781, 0.3574, 0.806], ["O", 0.1727, 0.3315, 0.6193], ["O", 0.6922, 0.8647, 0.6186], ["O", 0.0106, 0.3635, 0.8511], ["O", 0.6253, 0.5326, 0.9198], ["B", 0.6697, 0.3078, 0.8139], ["O", 0.4793, 0.0653, 0.9193], ["B", 0.8503, 0.7063, 0.8588], ["P", 0.6245, 0.947, 0.7321], ["O", 0.2164, 0.0973, 0.9209], ["B", 0.4696, 0.4836, 0.6458], ["B", 0.2186, 0.4093, 0.6445], ["O", 0.7687, 0.0285, 0.7488], ["B", 0.1353, 0.4955, 0.8478], ["O", 0.7002, 0.6988, 0.7727], ["B", 0.4208, 0.8144, 0.7729], ["B", 0.6923, 0.4212, 0.7264], ["B", 0.1045, 0.9852, 0.7482], ["B", 0.1388, 0.3301, 0.7367], ["O", 0.3267, 0.1739, 0.9652], ["O", 0.4819, 0.1709, 0.6594], ["O", 0.8098, 0.5445, 0.6703], ["O", 0.6189, 0.8003, 0.9645], ["B", 0.8369, 0.221, 0.9377], ["O", 0.3113, 0.1952, 0.6866], ["O", 0.2564, 0.9471, 0.8044], ["P", 0.0046, 0.8407, 0.9544], ["O", 0.4978, 0.0371, 0.6188], ["O", 0.1474, 0.3482, 0.9656], ["P", 0.8904, 0.6921, 0.6534], ["B", 0.231, 0.1807, 0.71], ["B", 0.1732, 0.9933, 0.8182], ["B", 0.9887, 0.2262, 0.8499], ["O", 0.7774, 0.7661, 0.8455], ["O", 0.8502, 0.1153, 0.8448], ["B", 0.1368, 0.4385, 0.7785], ["O", 0.4898, 0.5059, 0.6172], ["O", 0.9053, 0.082, 0.7976], ["B", 0.1642, 0.8616, 0.6462], ["O", 0.6797, 0.326, 0.9639], ["O", 0.1893, 0.3927, 0.8004], ["O", 0.437, 0.7738, 0.7993], ["O", 0.8639, 0.8045, 0.6646], ["O", 0.3651, 0.1728, 0.6175], ["B", 0.8059, 0.0542, 0.8186], ["B", 0.6407, 0.7291, 0.8555], ["B", 0.4954, 0.4843, 0.9354], ["O", 0.6261, 0.4596, 0.7065], ["O", 0.7703, 0.1623, 0.6935], ["B", 0.1458, 0.5516, 0.6309]]}, "structure_after_r2scan": {"lattice_angstrom": [[9.228, 5.328, 0.0], [-9.228, 5.328, 0.0], [0.0, 0.0, 46.926]], "sites_fractional": [["Si", 0.0021, 0.5034, 0.5832], ["Si", 0.1706, 0.8393, 0.5831], ["Si", 0.9981, 0.0005, 0.5828], ["Si", 0.168, 0.3323, 0.5841], ["Si", 0.3256, 0.6642, 0.5841], ["Si", 0.3403, 0.1673, 0.5843], ["Si", 0.4989, 0.4985, 0.5846], ["Si", 0.669, 0.8366, 0.5838], ["Si", 0.5002, 0.0041, 0.584], ["Si", 0.6628, 0.3282, 0.5845], ["Si", 0.8359, 0.6654, 0.5849], ["Si", 0.8329, 0.1658, 0.582], ["C", 0.1657, 0.6702, 0.5695], ["C", 0.3347, 0.001, 0.5691], ["C", 0.1684, 0.1655, 0.5717], ["C", 0.3331, 0.5006, 0.5709], ["C", 0.4984, 0.8322, 0.5728], ["C", 0.5013, 0.3361, 0.57], ["C", 0.6683, 0.6679, 0.5724], ["C", 0.8331, 0.9998, 0.5689], ["C", 0.6686, 0.1666, 0.5696], ["C", 0.8319, 0.498, 0.5717], ["C", 0.9994, 0.8339, 0.5712], ["C", 0.0012, 0.3341, 0.5709], ["Si", 0.1667, 0.6676, 0.53], ["Si", 0.3337, 0.0003, 0.53], ["Si", 0.1675, 0.1663, 0.5307], ["Si", 0.3331, 0.4998, 0.5306], ["Si", 0.4994, 0.833, 0.5311], ["Si", 0.5001, 0.3338, 0.5304], ["Si", 0.667, 0.6667, 0.531], ["Si", 0.833, 0.9997, 0.5295], ["Si", 0.6669, 0.1668, 0.5301], ["Si", 0.8325, 0.4991, 0.5308], ["Si", 0.9998, 0.8334, 0.5305], ["Si", 0.0001, 0.3335, 0.5304], ["C", 0.1667, 0.5, 0.517], ["C", 0.3333, 0.8333, 0.517], ["C", 0.1667, 1.0, 0.517], ["C", 0.3333, 0.3333, 0.517], ["C", 0.5, 0.6667, 0.517], ["C", 0.5, 0.1667, 0.517], ["C", 0.6667, 0.5, 0.517], ["C", 0.8333, 0.8333, 0.517], ["C", 0.6667, 1.0, 0.517], ["C", 0.8333, 0.3333, 0.517], ["C", 0.0, 0.6667, 0.517], ["C", 0.0, 0.1667, 0.517], ["Si", 0.1667, 0.5, 0.4767], ["Si", 0.3333, 0.8333, 0.4767], ["Si", 0.1667, 1.0, 0.4767], ["Si", 0.3333, 0.3333, 0.4767], ["Si", 0.5, 0.6667, 0.4767], ["Si", 0.5, 0.1667, 0.4767], ["Si", 0.6667, 0.5, 0.4767], ["Si", 0.8333, 0.8333, 0.4767], ["Si", 0.6667, 1.0, 0.4767], ["Si", 0.8333, 0.3333, 0.4767], ["Si", 0.0, 0.6667, 0.4767], ["Si", 0.0, 0.1667, 0.4767], ["C", 0.1667, 0.6667, 0.4632], ["C", 0.3333, 0.0, 0.4632], ["C", 0.1667, 0.1667, 0.4632], ["C", 0.3333, 0.5, 0.4632], ["C", 0.5, 0.8333, 0.4632], ["C", 0.5, 0.3333, 0.4632], ["C", 0.6667, 0.6667, 0.4632], ["C", 0.8333, 0.0, 0.4632], ["C", 0.6667, 0.1667, 0.4632], ["C", 0.8333, 0.5, 0.4632], ["C", 0.0, 0.8333, 0.4632], ["C", 0.0, 0.3333, 0.4632], ["Si", 0.1667, 0.6667, 0.423], ["Si", 0.3333, 0.0, 0.423], ["Si", 0.1667, 0.1667, 0.423], ["Si", 0.3333, 0.5, 0.423], ["Si", 0.5, 0.8333, 0.423], ["Si", 0.5, 0.3333, 0.423], ["Si", 0.6667, 0.6667, 0.423], ["Si", 0.8333, 0.0, 0.423], ["Si", 0.6667, 0.1667, 0.423], ["Si", 0.8333, 0.5, 0.423], ["Si", 0.0, 0.8333, 0.423], ["Si", 0.0, 0.3333, 0.423], ["C", 1.0, 0.5, 0.4097], ["C", 0.1667, 0.8333, 0.4097], ["C", 0.0, 0.0, 0.4097], ["C", 0.1667, 0.3333, 0.4097], ["C", 0.3333, 0.6667, 0.4097], ["C", 0.3333, 0.1667, 0.4097], ["C", 0.5, 0.5, 0.4097], ["C", 0.6667, 0.8333, 0.4097], ["C", 0.5, 1.0, 0.4097], ["C", 0.6667, 0.3333, 0.4097], ["C", 0.8333, 0.6667, 0.4097], ["C", 0.8333, 0.1667, 0.4097], ["Si", 1.0, 0.5, 0.3694], ["Si", 0.1667, 0.8333, 0.3694], ["Si", 0.0, 0.0, 0.3694], ["Si", 0.1667, 0.3333, 0.3694], ["Si", 0.3333, 0.6667, 0.3694], ["Si", 0.3333, 0.1667, 0.3694], ["Si", 0.5, 0.5, 0.3694], ["Si", 0.6667, 0.8333, 0.3694], ["Si", 0.5, 1.0, 0.3694], ["Si", 0.6667, 0.3333, 0.3694], ["Si", 0.8333, 0.6667, 0.3694], ["Si", 0.8333, 0.1667, 0.3694], ["C", 0.1667, 0.6667, 0.3559], ["C", 0.3333, 0.0, 0.3559], ["C", 0.1667, 0.1667, 0.3559], ["C", 0.3333, 0.5, 0.3559], ["C", 0.5, 0.8333, 0.3559], ["C", 0.5, 0.3333, 0.3559], ["C", 0.6667, 0.6667, 0.3559], ["C", 0.8333, 0.0, 0.3559], ["C", 0.6667, 0.1667, 0.3559], ["C", 0.8333, 0.5, 0.3559], ["C", 0.0, 0.8333, 0.3559], ["C", 0.0, 0.3333, 0.3559], ["H", 0.1667, 0.6667, 0.3331], ["H", 0.3333, 0.0, 0.3331], ["H", 0.1667, 0.1667, 0.3331], ["H", 0.3333, 0.5, 0.3331], ["H", 0.5, 0.8333, 0.3331], ["H", 0.5, 0.3333, 0.3331], ["H", 0.6667, 0.6667, 0.3331], ["H", 0.8333, 0.0, 0.3331], ["H", 0.6667, 0.1667, 0.3331], ["H", 0.8333, 0.5, 0.3331], ["H", 0.0, 0.8333, 0.3331], ["H", 0.0, 0.3333, 0.3331], ["Si", 0.002, 0.4986, 0.0004], ["Si", 0.1657, 0.8353, 0.0021], ["Si", 0.9992, 0.9997, 0.0019], ["Si", 0.1628, 0.3362, 0.0003], ["Si", 0.3349, 0.6673, 0.0018], ["Si", 0.3346, 0.1716, 0.9989], ["Si", 0.5, 0.4953, 0.0001], ["Si", 0.6589, 0.8275, 0.0001], ["Si", 0.4987, 0.001, 0.0009], ["Si", 0.6665, 0.3309, 0.9967], ["Si", 0.8352, 0.6675, 0.0008], ["Si", 0.8271, 0.1652, 0.9991], ["C", 0.1678, 0.6686, 0.0132], ["C", 0.332, 0.0024, 0.013], ["C", 0.1654, 0.1689, 0.0126], ["C", 0.3329, 0.4994, 0.0135], ["C", 0.4992, 0.8339, 0.0143], ["C", 0.5004, 0.3318, 0.0133], ["C", 0.6672, 0.666, 0.0129], ["C", 0.8292, 0.9971, 0.0117], ["C", 0.6646, 0.1649, 0.0135], ["C", 0.8352, 0.5013, 0.0121], ["C", 0.9994, 0.8339, 0.0151], ["C", 0.9951, 0.3301, 0.014], ["Si", 0.1667, 0.6669, 0.0539], ["Si", 0.3335, 0.0012, 0.0536], ["Si", 0.1669, 0.1676, 0.0534], ["Si", 0.3331, 0.4993, 0.0537], ["Si", 0.5003, 0.8336, 0.0541], ["Si", 0.5002, 0.3326, 0.0531], ["Si", 0.6669, 0.6663, 0.0535], ["Si", 0.8319, 0.9994, 0.0533], ["Si", 0.6664, 0.1668, 0.0533], ["Si", 0.8332, 0.4997, 0.0529], ["Si", 0.9997, 0.8331, 0.0546], ["Si", 0.9983, 0.3323, 0.0538], ["C", 0.1667, 0.5, 0.067], ["C", 0.3333, 0.8333, 0.067], ["C", 0.1667, 1.0, 0.067], ["C", 0.3333, 0.3333, 0.067], ["C", 0.5, 0.6667, 0.067], ["C", 0.5, 0.1667, 0.067], ["C", 0.6667, 0.5, 0.067], ["C", 0.8333, 0.8333, 0.067], ["C", 0.6667, 1.0, 0.067], ["C", 0.8333, 0.3333, 0.067], ["C", 0.0, 0.6667, 0.067], ["C", 0.0, 0.1667, 0.067], ["Si", 0.1667, 0.5, 0.1073], ["Si", 0.3333, 0.8333, 0.1073], ["Si", 0.1667, 1.0, 0.1073], ["Si", 0.3333, 0.3333, 0.1073], ["Si", 0.5, 0.6667, 0.1073], ["Si", 0.5, 0.1667, 0.1073], ["Si", 0.6667, 0.5, 0.1073], ["Si", 0.8333, 0.8333, 0.1073], ["Si", 0.6667, 1.0, 0.1073], ["Si", 0.8333, 0.3333, 0.1073], ["Si", 0.0, 0.6667, 0.1073], ["Si", 0.0, 0.1667, 0.1073], ["C", 0.1667, 0.6667, 0.1208], ["C", 0.3333, 0.0, 0.1208], ["C", 0.1667, 0.1667, 0.1208], ["C", 0.3333, 0.5, 0.1208], ["C", 0.5, 0.8333, 0.1208], ["C", 0.5, 0.3333, 0.1208], ["C", 0.6667, 0.6667, 0.1208], ["C", 0.8333, 0.0, 0.1208], ["C", 0.6667, 0.1667, 0.1208], ["C", 0.8333, 0.5, 0.1208], ["C", 0.0, 0.8333, 0.1208], ["C", 0.0, 0.3333, 0.1208], ["Si", 0.1667, 0.6667, 0.161], ["Si", 0.3333, 0.0, 0.161], ["Si", 0.1667, 0.1667, 0.161], ["Si", 0.3333, 0.5, 0.161], ["Si", 0.5, 0.8333, 0.161], ["Si", 0.5, 0.3333, 0.161], ["Si", 0.6667, 0.6667, 0.161], ["Si", 0.8333, 0.0, 0.161], ["Si", 0.6667, 0.1667, 0.161], ["Si", 0.8333, 0.5, 0.161], ["Si", 0.0, 0.8333, 0.161], ["Si", 0.0, 0.3333, 0.161], ["C", 1.0, 0.5, 0.1743], ["C", 0.1667, 0.8333, 0.1743], ["C", 0.0, 0.0, 0.1743], ["C", 0.1667, 0.3333, 0.1743], ["C", 0.3333, 0.6667, 0.1743], ["C", 0.3333, 0.1667, 0.1743], ["C", 0.5, 0.5, 0.1743], ["C", 0.6667, 0.8333, 0.1743], ["C", 0.5, 1.0, 0.1743], ["C", 0.6667, 0.3333, 0.1743], ["C", 0.8333, 0.6667, 0.1743], ["C", 0.8333, 0.1667, 0.1743], ["Si", 1.0, 0.5, 0.2146], ["Si", 0.1667, 0.8333, 0.2146], ["Si", 0.0, 0.0, 0.2146], ["Si", 0.1667, 0.3333, 0.2146], ["Si", 0.3333, 0.6667, 0.2146], ["Si", 0.3333, 0.1667, 0.2146], ["Si", 0.5, 0.5, 0.2146], ["Si", 0.6667, 0.8333, 0.2146], ["Si", 0.5, 1.0, 0.2146], ["Si", 0.6667, 0.3333, 0.2146], ["Si", 0.8333, 0.6667, 0.2146], ["Si", 0.8333, 0.1667, 0.2146], ["C", 0.1667, 0.6667, 0.2281], ["C", 0.3333, 0.0, 0.2281], ["C", 0.1667, 0.1667, 0.2281], ["C", 0.3333, 0.5, 0.2281], ["C", 0.5, 0.8333, 0.2281], ["C", 0.5, 0.3333, 0.2281], ["C", 0.6667, 0.6667, 0.2281], ["C", 0.8333, 0.0, 0.2281], ["C", 0.6667, 0.1667, 0.2281], ["C", 0.8333, 0.5, 0.2281], ["C", 0.0, 0.8333, 0.2281], ["C", 0.0, 0.3333, 0.2281], ["H", 0.1667, 0.6667, 0.2509], ["H", 0.3333, 0.0, 0.2509], ["H", 0.1667, 0.1667, 0.2509], ["H", 0.3333, 0.5, 0.2509], ["H", 0.5, 0.8333, 0.2509], ["H", 0.5, 0.3333, 0.2509], ["H", 0.6667, 0.6667, 0.2509], ["H", 0.8333, 0.0, 0.2509], ["H", 0.6667, 0.1667, 0.2509], ["H", 0.8333, 0.5, 0.2509], ["H", 0.0, 0.8333, 0.2509], ["H", 0.0, 0.3333, 0.2509], ["B", 0.6005, 0.2815, 0.8609], ["B", 0.9815, 0.9243, 0.7872], ["B", 0.6078, 0.1702, 0.9091], ["O", 0.9809, 0.5216, 0.8209], ["O", 0.0147, 0.9478, 0.758], ["O", 0.6935, 0.9041, 0.7024], ["O", 0.7876, 0.5108, 0.7519], ["O", 0.6199, 0.6229, 0.8791], ["O", 0.0985, 0.9631, 0.8786], ["O", 0.7301, 0.1699, 0.9177], ["O", 0.113, 0.1377, 0.8456], ["O", 0.5485, 0.8008, 0.7473], ["O", 0.0439, 0.198, 0.7503], ["B", 0.5007, 0.3474, 0.8219], ["B", 0.7677, 0.6073, 0.7645], ["B", 0.1171, 0.9844, 0.9067], ["B", 0.6873, 0.5769, 0.8982], ["O", 0.234, 0.0059, 0.8364], ["O", 0.8506, 0.028, 0.662], ["O", 0.046, 0.867, 0.8037], ["B", 0.8348, 0.0389, 0.6925], ["O", 0.6233, 0.0569, 0.7317], ["B", 0.0531, 0.5825, 0.8456], ["O", 0.2365, 0.4316, 0.7561], ["B", 0.4827, 0.9702, 0.9383], ["O", 0.5049, 0.4985, 0.9665], ["O", 0.0392, 0.444, 0.7774], ["O", 0.691, 0.2648, 0.8424], ["B", 0.3039, 0.4086, 0.8222], ["O", 0.6773, 0.9093, 0.8125], ["O", 0.1413, 0.8378, 0.966], ["O", 0.1461, 0.822, 0.7548], ["O", 0.297, 0.44, 0.8501], ["O", 0.638, 0.2969, 0.6183], ["B", 0.3652, 0.0975, 0.6701], ["B", 0.0564, 0.3908, 0.9535], ["B", 0.5071, 0.1636, 0.6285], ["O", 0.9705, 0.0006, 0.6186], ["O", 0.4635, 0.6092, 0.9267], ["O", 0.1613, 0.562, 0.8559], ["O", 0.8195, 0.5912, 0.8903], ["B", 0.3113, 0.2145, 0.9374], ["O", 0.0325, 0.4936, 0.9663], ["O", 0.8688, 0.703, 0.9646], ["O", 0.6016, 0.2574, 0.889], ["O", 0.8373, 0.1416, 0.6175], ["B", 0.584, 0.764, 0.8123], ["O", 0.3238, 0.76, 0.7623], ["O", 0.0188, 0.673, 0.8597], ["O", 0.3497, 0.6763, 0.9663], ["O", 0.3822, 0.3477, 0.9265], ["B", 0.9477, 0.0712, 0.7369], ["B", 0.2469, 0.8204, 0.7723], ["O", 0.2869, 0.6429, 0.6185], ["O", 0.954, 0.0472, 0.7085], ["O", 0.1791, 0.8569, 0.6174], ["O", 0.044, 0.7366, 0.6576], ["O", 0.3998, 0.3742, 0.8104], ["O", 0.51, 0.3291, 0.8507], ["O", 0.0009, 0.9747, 0.9662], ["O", 0.7601, 0.3105, 0.727], ["O", 0.3296, 0.404, 0.6578], ["B", 0.9448, 0.426, 0.7988], ["O", 0.8497, 0.6609, 0.6197], ["O", 0.4833, 0.9858, 0.9666], ["O", 0.2209, 0.0318, 0.728], ["O", 0.5647, 0.464, 0.6649], ["O", 0.0236, 0.5167, 0.6179], ["O", 0.2525, 0.9596, 0.6644], ["B", 0.1488, 0.038, 0.8535], ["B", 0.7361, 0.1817, 0.7172], ["P", 0.8372, 0.0075, 0.6309], ["O", 0.4829, 0.8485, 0.9271], ["O", 0.0163, 0.8555, 0.9222], ["B", 0.6763, 0.4753, 0.6792], ["O", 0.2663, 0.2779, 0.7244], ["P", 0.482, 0.7284, 0.946], ["O", 0.805, 0.3155, 0.797], ["O", 0.9739, 0.3222, 0.9302], ["O", 0.1529, 0.4752, 0.6542], ["O", 0.5889, 0.6739, 0.832], ["O", 0.8182, 0.1541, 0.9643], ["O", 0.5968, 0.3374, 0.8036], ["O", 0.1685, 0.3264, 0.6187], ["O", 0.699, 0.8697, 0.6196], ["O", 0.0402, 0.3084, 0.8588], ["O", 0.6336, 0.5234, 0.9238], ["B", 0.6974, 0.3046, 0.8144], ["O", 0.477, 0.0632, 0.9195], ["B", 0.885, 0.6553, 0.8653], ["P", 0.6653, 0.9357, 0.7326], ["O", 0.2103, 0.1053, 0.9197], ["B", 0.4636, 0.4522, 0.6466], ["B", 0.2166, 0.3994, 0.6441], ["O", 0.8062, 0.999, 0.7501], ["B", 0.1678, 0.4376, 0.8551], ["O", 0.7588, 0.702, 0.7777], ["B", 0.4452, 0.7575, 0.7692], ["B", 0.7371, 0.422, 0.7278], ["B", 0.1278, 0.9343, 0.7464], ["B", 0.1817, 0.3001, 0.7427], ["O", 0.3239, 0.1714, 0.9645], ["O", 0.4992, 0.1592, 0.6588], ["O", 0.8116, 0.5258, 0.6663], ["O", 0.6243, 0.8036, 0.9644], ["B", 0.8356, 0.2197, 0.9377], ["O", 0.3405, 0.1793, 0.6892], ["O", 0.2757, 0.8831, 0.799], ["P", 0.0063, 0.8411, 0.9545], ["O", 0.5033, 0.0312, 0.6177], ["O", 0.1465, 0.3468, 0.9655], ["P", 0.8794, 0.6808, 0.6527], ["B", 0.2685, 0.1608, 0.7136], ["B", 0.1848, 0.9191, 0.813], ["B", 0.008, 0.1757, 0.8489], ["O", 0.8145, 0.6975, 0.8461], ["O", 0.8677, 0.083, 0.8408], ["B", 0.1577, 0.4281, 0.7795], ["O", 0.4983, 0.5018, 0.6191], ["O", 0.9185, 0.993, 0.7992], ["B", 0.1644, 0.8584, 0.646], ["O", 0.6742, 0.3232, 0.9638], ["O", 0.1942, 0.4061, 0.8061], ["O", 0.4665, 0.709, 0.7942], ["O", 0.8256, 0.77, 0.6654], ["O", 0.3724, 0.1692, 0.6179], ["B", 0.8218, 0.9923, 0.8179], ["B", 0.6753, 0.6675, 0.8525], ["B", 0.4981, 0.4835, 0.9362], ["O", 0.6649, 0.4509, 0.7078], ["O", 0.8197, 0.1665, 0.698], ["B", 0.1518, 0.5505, 0.6307]]}, "definitions": "The barrier for holes is the channel's valence edge less the insulator's, and that for electrons is the insulator's conduction edge less the channel's. By our own rule, the glass's valence edge passes over one filled level for every 20 anions, which in oxides usually puts it 0.2 to 0.7 eV under the highest, and with nitrogen can put it further. Its conduction edge passes over up to as many empty levels that are spread over fewer than ten atoms.", "run_times": ["r²SCAN and HSE06 on the channel's crystal (8 atoms): 8 s on 16 vCPUs (Intel Xeon).", "melt, quench and vibrations of the glass with PET-MAD, 6 runs (130 atoms): 2,866 to 3,003 s each on 4 vCPUs (AMD EPYC).", "r²SCAN relaxation of the glass in the DFT code, with no result: 2,467 s on 16 vCPUs (Intel Xeon).", "r²SCAN relaxation of the glass in the DFT code, 5 runs (130 atoms): 525 to 730 s each on 16 vCPUs (AMD EPYC, Intel Xeon).", "levels of the glass in the DFT code, once with HSE06 and twice with dielectric-dependent PBE0, 5 runs (130 atoms): 299 to 601 s each on 16 vCPUs (AMD EPYC, Intel Xeon).", "melt and quench of the insulator on the channel with PET-MAD, 10 runs (300 atoms): 768 to 2,213 s each on 16 vCPUs (AMD EPYC, Intel Xeon).", "r²SCAN relaxation of the stack in the DFT code, 10 runs (396 atoms): 282 to 508 s each on 16 vCPUs (AMD EPYC, Intel Xeon)."]}